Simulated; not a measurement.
{"series": "Selective deposition: MoO₂Br₂ [dibromodioxomolybdenum], with no inhibitor, on two surfaces. The first is bare Mo(110), and the second is each member in turn", "what_changes": "the second surface", "about": "These values are gathered from the members' own records, and the series may have further members that aren't given here. A pair of members is compared in the methods that have both. The methods disagree on it if two put it in opposite orders, each by more than any stated margin, and it's otherwise too close to tell if one is within that margin. Signs are counted likewise. A percentage is null where the mean size is within the margin. Agreement between methods doesn't show that they're right.", "quantities": [{"quantity": "log₁₀ of the precursor's uptake on the first surface over that on the second, at 250 °C", "methods_and_checks": ["Plane-wave PAW DFT, on periodic slabs. Learned potentials quenched any glass and proposed the poses and paths, and r²SCAN+rVV10 refined the lowest, so it gives the structures, bond lengths and charges. The other functionals' energies are single points on those structures, with hybrids only where the slab has a gap. A lower pose or path may exist, and only a few sorts of first reaction were searched. Rates are by transition-state theory, with the precursor at 10 Pa, and some vibrations only estimated. They can't exceed the collisions, so methods that reach that limit agree whatever their barriers. The precursor's uptake is how often an empty site gains it for at least a second. Where the bound molecule stays that long, every collision is assumed to count, less any that a calculated saddle before that state turns back. Otherwise it's the collisions times the chance of its likeliest reaction that leaves its central atom there. It has a range where a product can fall back or carry that atom off, or where the whole molecule, if it ignored its neighbours, would fill most sites but leaves within a second, as the further step that uses that state up takes a second or no time. Where r²SCAN+rVV10 has a by-product leave within that second, its calculated exit is the further step, and gives no range. A method that gives a member such a range has no value for it, so the tallies leave it out, and can overstate the agreement. An H that splits off on a metal is assumed not to return. rev-vdW-DF2 and optB88-vdW are close kin, so their agreement shows little. A star marks what is bound to the surface, and ·H a molecule or ligand that has taken up a hydrogen. This method's transition states missed our check against measurements: r²SCAN+rVV10 put 18 of 19, mostly of small molecules on silicon and metals, lower against the gas than experiments do, and was off by 0.38 eV on average (76% of their mean size, or 3.7 decades in a rate at 250 °C), and rev-vdW-DF2 by 0.30 eV (59%). A second check judged r²SCAN+rVV10's mean errors by pass marks that we fixed beforehand. Its measurements are mostly of small molecules, and its desorptions mostly of weakly bound ones, near 200 K. The 55 free-energy barriers to desorption from metals were 22% off, mostly too high, which passes, but is no better than guessing one value for all (rev-vdW-DF2 was 30% off, mostly too low, and misses). Without Au and Ag r²SCAN+rVV10's error is 32%, which would miss. The 31 on bare oxides and graphite were 18% off, which passes (rev-vdW-DF2 was 29% off, and misses). The 20 prefactors of desorption were 1.5 decades off, mostly too high, which only just passes, but is no better than guessing one value for all. The 16 free-energy barriers to a first reaction on metals were 26% off, mostly too low, which misses (rev-vdW-DF2 was 26% off, mostly too low, and misses). The 14 free-energy barriers to a layer's decomposition on metals were 51% off, mostly too high, which misses, and is no better than guessing one value for all (rev-vdW-DF2 was 50% off, and misses). The worst was four times too high, in a perfect layer that left its fragments no free site, and 3 more layers gave no value. The 10 chances that a precursor reacts at a collision were 4.2 decades off, too high in 8, which misses, and is no better than guessing one value for all (rev-vdW-DF2 was 4.0 decades off, too high in 8, and misses). About half of those references are our estimates from the dose that saturates a face, whereas the calculation is for its best site. The 12 chances that H₂ or CH₄ reacts at a collision with a metal were 1.6 decades off, too high in 12, which passes (rev-vdW-DF2 was 1.0 decades off, too high in 10, and passes). The 43 full layers' densities were 27% off, which misses. On metals the outcome was right for 42 of 43 molecules that react on heating, and 18 of 27 that leave whole, which misses. Another 5 of its slowest cases hadn't ended. No rate was checked for a precursor of Mo, Ru or Hf, on a native oxide, or for any precursor on a layer. Such calculations failed our test of whether they predict a measured selectivity. A kinetic rule, which we fixed beforehand, turned their energies into a call of growth on one surface, on the other, or with no selectivity. It was right for 22 of 50 published cases (44%), where always saying “no selectivity” is right for 25. Of the 25 selective cases it got 6 and had 3 backwards, and it called 9 of the other 25 selective. Where all the functionals agreed it was right for 19 of 38. On 24 further cases it got 11, as does that same guess. This tests the slabs, the energies and that rule together, and says nothing of any one energy's accuracy. The simpler comparisons of rates that are given here weren't tested themselves, and neither they nor the methods' agreement should be read as a forecast of whether or where a film grows. Each surface is one small, ideal patch, which is taken to stay as it is. A rate is that of the most reactive site that was found, however scarce, so a face with few such sites can seem as reactive as one with many. Steps, grain boundaries, dirt, later reactions, the precursor's decomposition in the gas and the growth of nuclei are left out, so a ratio of first steps' rates isn't a film's selectivity."], "members": [{"member": "AlN(0001), with NH₂ on three in four of the top Al atoms and NH₃ on the rest", "note": "By r²SCAN+rVV10, on Mo(110) the precursor binds by 5.7 eV and stays, and is assumed to be taken up at every collision, which is an upper limit, as any barrier on its way in is left out. On Mo(110) its bound state already has a bond far longer than in the gas, and so is partly reacted. On AlN the precursor is taken up by reacting (N–H* + MoO₂Br₂ → N–MoO₂Br* + HBr), at about 10^0 s⁻¹. Its calculated uptake is at least tenfold faster on Mo(110) by all 3 methods. It's over 1 s⁻¹ on both by r²SCAN+rVV10 and optB88-vdW. Its binding on Mo(110) has these doubts. The bound molecule has a bond far longer than in the gas (Mo–O, by 23%), so it's only loosely called whole. Its binding on AlN has these doubts. 3 of the face's protons moved to, or well towards, another atom under the bound molecule. The binding includes that, and no barrier to it was searched for. Its reaction on AlN has these doubts. At its path's end the HBr has given its proton to another atom, so its desorption energy includes its forming again.", "r²SCAN+rVV10": 3.7, "rev-vdW-DF2": 4.9, "optB88-vdW": 3.9}, {"member": "amorphous HfO₂ with 6.7 OH per nm²", "note": "By r²SCAN+rVV10, on Mo(110) the precursor binds by 5.7 eV and stays, and is assumed to be taken up at every collision, which is an upper limit, as any barrier on its way in is left out. On Mo(110) its bound state already has a bond far longer than in the gas, and so is partly reacted. On HfO₂ the precursor is taken up by reacting (O–H* + MoO₂Br₂ → O–MoO₂Br* + HBr), at about 10^4 s⁻¹. Its calculated uptake is within tenfold on the two by all 3 methods. It's over 1 s⁻¹ on both by all 3 methods. Its binding on Mo(110) has these doubts. The bound molecule has a bond far longer than in the gas (Mo–O, by 23%), so it's only loosely called whole. Its binding on HfO₂ has these doubts. D3's coefficients for Mo switch near these structures, by a step of about 0.09 eV for each such atom, so HSE06-D3(BJ)'s values are less sure.", "r²SCAN+rVV10": 0.0, "rev-vdW-DF2": 0.0, "optB88-vdW": 0.0}, {"member": "amorphous SiO₂ with 4.1 OH per nm²", "note": "By r²SCAN+rVV10, on Mo(110) the precursor binds by 5.7 eV and stays, and is assumed to be taken up at every collision, which is an upper limit, as any barrier on its way in is left out. On Mo(110) its bound state already has a bond far longer than in the gas, and so is partly reacted. On SiO₂ the precursor is taken up by reacting (O–H* + MoO₂Br₂ → O–MoO₂Br* + HBr), at about 10^-1 s⁻¹, or at about 10^2 s⁻¹ if the product of another path (O–H* + MoO₂Br₂ → O–MoOBr₂(OH)*), which can fall back, is used up at once. Its calculated uptake is at least tenfold faster on Mo(110) by all 3 methods. Its binding on Mo(110) has these doubts. The bound molecule has a bond far longer than in the gas (Mo–O, by 23%), so it's only loosely called whole."}, {"member": "amorphous Si₃N₄ with 4.3 NH₂ and 4.3 NH per nm²", "note": "By r²SCAN+rVV10, on Mo(110) the precursor binds by 5.7 eV and stays, and is assumed to be taken up at every collision, which is an upper limit, as any barrier on its way in is left out. On Mo(110) its bound state already has a bond far longer than in the gas, and so is partly reacted. On Si₃N₄ the precursor is taken up by reacting (N–H* + MoO₂Br₂ → N–MoO₂Br* + HBr (one of its paths)), at about 10^4 s⁻¹. Its calculated uptake is within tenfold on the two by all 3 methods. It's over 1 s⁻¹ on both by all 3 methods. Its binding on Mo(110) has these doubts. The bound molecule has a bond far longer than in the gas (Mo–O, by 23%), so it's only loosely called whole. Its reaction on Si₃N₄ has these doubts. Bonds other than its own changed too, and the energies include that. At its path's end the HBr has given its proton to another atom, so its desorption energy includes its forming again.", "r²SCAN+rVV10": 0.0, "rev-vdW-DF2": 0.0, "optB88-vdW": 0.0}, {"member": "amorphous TiO₂ with 4.1 OH per nm²", "note": "By r²SCAN+rVV10, on Mo(110) the precursor binds by 5.7 eV and stays, and is assumed to be taken up at every collision, which is an upper limit, as any barrier on its way in is left out. On Mo(110) its bound state already has a bond far longer than in the gas, and so is partly reacted. On TiO₂ the precursor is taken up by reacting (O–H* + MoO₂Br₂ → O–MoO₂Br* + HBr), at about 10^4 s⁻¹. On TiO₂ part of that reaction's way has no calculated top, so the rate may be too high. Its calculated uptake is within tenfold on the two by all 3 methods. It's over 1 s⁻¹ on both by all 3 methods. Its binding on Mo(110) has these doubts. The bound molecule has a bond far longer than in the gas (Mo–O, by 23%), so it's only loosely called whole. Its binding on TiO₂ has these doubts. D3's coefficients for Mo switch near these structures, by a step of about 0.09 eV for each such atom, so HSE06-D3(BJ)'s values are less sure. Its reaction on TiO₂ has these doubts. One of its bonds parts where no saddle was located, so its saddle is that of another stage. A path with a saddle 0.14 eV lower was passed over, for its poorer product or its other stages.", "r²SCAN+rVV10": 0.0, "rev-vdW-DF2": 0.2, "optB88-vdW": 0.0}, {"member": "hydroxylated monoclinic ZrO₂(-111), with 4.5 bridging OH per nm²", "note": "By r²SCAN+rVV10, on Mo(110) the precursor binds by 5.7 eV and stays, and is assumed to be taken up at every collision, which is an upper limit, as any barrier on its way in is left out. On Mo(110) its bound state already has a bond far longer than in the gas, and so is partly reacted. On ZrO₂ the precursor binds by 2.7 eV and stays, and is assumed to be taken up at every collision, which is an upper limit, as any barrier on its way in is left out. On ZrO₂ its bound state already has a bond far longer than in the gas, and so is partly reacted. On ZrO₂ the face has to rearrange to reach its bound state. Its calculated uptake is within tenfold on the two by all 3 methods. It's over 1 s⁻¹ on both by all 3 methods. Its binding on Mo(110) has these doubts. The bound molecule has a bond far longer than in the gas (Mo–O, by 23%), so it's only loosely called whole. Its binding on ZrO₂ has these doubts. The face has rearranged under the bound molecule, in that 1 of its Zr–O bonds parted. The binding includes that, and no barrier to it was searched for. The bound molecule has a bond far longer than in the gas (Mo–Br, by 27%), so it's only loosely called whole.", "r²SCAN+rVV10": 0.0, "rev-vdW-DF2": 0.0, "optB88-vdW": 0.0}, {"member": "methylated amorphous SiO₂ (a model of SiOCH), with 2.8 Si–CH₃ and 1.4 OH per nm²", "note": "By r²SCAN+rVV10, on Mo(110) the precursor binds by 5.7 eV and stays, and is assumed to be taken up at every collision, which is an upper limit, as any barrier on its way in is left out. On Mo(110) its bound state already has a bond far longer than in the gas, and so is partly reacted. On SiOCH the precursor is taken up by reacting (O–H* + MoO₂Br₂ → O–MoO₂Br* + HBr), at about 10^-2 s⁻¹. Its calculated uptake is at least tenfold faster on Mo(110) by all 3 methods. Its binding on Mo(110) has these doubts. The bound molecule has a bond far longer than in the gas (Mo–O, by 23%), so it's only loosely called whole.", "r²SCAN+rVV10": 6.5, "rev-vdW-DF2": 7.4, "optB88-vdW": 5.6}, {"member": "β-Si₃N₄(0001) with 6.0 OH and 6.0 NH per nm²", "note": "By r²SCAN+rVV10, on Mo(110) the precursor binds by 5.7 eV and stays, and is assumed to be taken up at every collision, which is an upper limit, as any barrier on its way in is left out. On Mo(110) its bound state already has a bond far longer than in the gas, and so is partly reacted. On hydroxylated Si₃N₄ the precursor is taken up by reacting (O–H* + MoO₂Br₂ → O–MoO₂Br* + HBr), at about 10^-2 s⁻¹. Its calculated uptake is at least tenfold faster on Mo(110) by all 3 methods. Its binding on Mo(110) has these doubts. The bound molecule has a bond far longer than in the gas (Mo–O, by 23%), so it's only loosely called whole.", "r²SCAN+rVV10": 5.9, "rev-vdW-DF2": 7.4, "optB88-vdW": 5.6}]}, {"quantity": "the precursor's binding energy on the first clean surface less that on the second, in eV, which is negative where the first binds it more strongly", "methods_and_checks": ["Plane-wave PAW DFT, on periodic slabs. Learned potentials quenched any glass and proposed the poses and paths, and r²SCAN+rVV10 refined the lowest, so it gives the structures, bond lengths and charges. The other functionals' energies are single points on those structures, with hybrids only where the slab has a gap. A lower pose or path may exist, and only a few sorts of first reaction were searched. This method's transition states missed our check against measurements: r²SCAN+rVV10 put 18 of 19, mostly of small molecules on silicon and metals, lower against the gas than experiments do, and was off by 0.38 eV on average (76% of their mean size, or 3.7 decades in a rate at 250 °C), and rev-vdW-DF2 by 0.30 eV (59%). A second check judged r²SCAN+rVV10's mean errors by pass marks that we fixed beforehand. Its measurements are mostly of small molecules, and its desorptions mostly of weakly bound ones, near 200 K. The 55 free-energy barriers to desorption from metals were 22% off, mostly too high, which passes, but is no better than guessing one value for all (rev-vdW-DF2 was 30% off, mostly too low, and misses). Without Au and Ag r²SCAN+rVV10's error is 32%, which would miss. The 31 on bare oxides and graphite were 18% off, which passes (rev-vdW-DF2 was 29% off, and misses). The 20 prefactors of desorption were 1.5 decades off, mostly too high, which only just passes, but is no better than guessing one value for all. The 16 free-energy barriers to a first reaction on metals were 26% off, mostly too low, which misses (rev-vdW-DF2 was 26% off, mostly too low, and misses). The 14 free-energy barriers to a layer's decomposition on metals were 51% off, mostly too high, which misses, and is no better than guessing one value for all (rev-vdW-DF2 was 50% off, and misses). The worst was four times too high, in a perfect layer that left its fragments no free site, and 3 more layers gave no value. The 10 chances that a precursor reacts at a collision were 4.2 decades off, too high in 8, which misses, and is no better than guessing one value for all (rev-vdW-DF2 was 4.0 decades off, too high in 8, and misses). About half of those references are our estimates from the dose that saturates a face, whereas the calculation is for its best site. The 12 chances that H₂ or CH₄ reacts at a collision with a metal were 1.6 decades off, too high in 12, which passes (rev-vdW-DF2 was 1.0 decades off, too high in 10, and passes). The 43 full layers' densities were 27% off, which misses. On metals the outcome was right for 42 of 43 molecules that react on heating, and 18 of 27 that leave whole, which misses. Another 5 of its slowest cases hadn't ended. No rate was checked for a precursor of Mo, Ru or Hf, on a native oxide, or for any precursor on a layer. These are calculated steps on ideal slabs, and no forecast of whether or where a film grows, even where the methods agree. A rule that we built on such steps called 22 of 50 published cases of selective deposition rightly (44%), where always saying “no selectivity” gets 25."], "members": [{"member": "AlN(0001), with NH₂ on three in four of the top Al atoms and NH₃ on the rest", "note": "Its binding on Mo(110) has these doubts. The bound molecule has a bond far longer than in the gas (Mo–O, by 23%), so it's only loosely called whole. Its binding on AlN has these doubts. 3 of the face's protons moved to, or well towards, another atom under the bound molecule. The binding includes that, and no barrier to it was searched for.", "r²SCAN+rVV10": -4.72, "rev-vdW-DF2": -4.37, "optB88-vdW": -4.18}, {"member": "amorphous HfO₂ with 6.7 OH per nm²", "note": "Its binding on Mo(110) has these doubts. The bound molecule has a bond far longer than in the gas (Mo–O, by 23%), so it's only loosely called whole. Its binding on HfO₂ has these doubts. D3's coefficients for Mo switch near these structures, by a step of about 0.09 eV for each such atom, so HSE06-D3(BJ)'s values are less sure.", "r²SCAN+rVV10": -3.65, "rev-vdW-DF2": -3.53, "optB88-vdW": -3.27}, {"member": "amorphous SiO₂ with 4.1 OH per nm²", "note": "Its binding on Mo(110) has these doubts. The bound molecule has a bond far longer than in the gas (Mo–O, by 23%), so it's only loosely called whole.", "r²SCAN+rVV10": -4.77, "rev-vdW-DF2": -4.27, "optB88-vdW": -3.97}, {"member": "amorphous Si₃N₄ with 4.3 NH₂ and 4.3 NH per nm²", "note": "Its binding on Mo(110) has these doubts. The bound molecule has a bond far longer than in the gas (Mo–O, by 23%), so it's only loosely called whole.", "r²SCAN+rVV10": -4.14, "rev-vdW-DF2": -3.75, "optB88-vdW": -3.51}, {"member": "amorphous TiO₂ with 4.1 OH per nm²", "note": "Its binding on Mo(110) has these doubts. The bound molecule has a bond far longer than in the gas (Mo–O, by 23%), so it's only loosely called whole. Its binding on TiO₂ has these doubts. D3's coefficients for Mo switch near these structures, by a step of about 0.09 eV for each such atom, so HSE06-D3(BJ)'s values are less sure.", "r²SCAN+rVV10": -4.26, "rev-vdW-DF2": -4.09, "optB88-vdW": -3.83}, {"member": "hydroxylated monoclinic ZrO₂(-111), with 4.5 bridging OH per nm²", "note": "Its binding on Mo(110) has these doubts. The bound molecule has a bond far longer than in the gas (Mo–O, by 23%), so it's only loosely called whole. Its binding on ZrO₂ has these doubts. The face has rearranged under the bound molecule, in that 1 of its Zr–O bonds parted. The binding includes that, and no barrier to it was searched for. The bound molecule has a bond far longer than in the gas (Mo–Br, by 27%), so it's only loosely called whole.", "r²SCAN+rVV10": -2.97, "rev-vdW-DF2": -2.9, "optB88-vdW": -2.68}, {"member": "methylated amorphous SiO₂ (a model of SiOCH), with 2.8 Si–CH₃ and 1.4 OH per nm²", "note": "Its binding on Mo(110) has these doubts. The bound molecule has a bond far longer than in the gas (Mo–O, by 23%), so it's only loosely called whole.", "r²SCAN+rVV10": -4.96, "rev-vdW-DF2": -4.47, "optB88-vdW": -4.18}, {"member": "β-Si₃N₄(0001) with 6.0 OH and 6.0 NH per nm²", "note": "Its binding on Mo(110) has these doubts. The bound molecule has a bond far longer than in the gas (Mo–O, by 23%), so it's only loosely called whole.", "r²SCAN+rVV10": -4.83, "rev-vdW-DF2": -4.45, "optB88-vdW": -4.21}]}]}